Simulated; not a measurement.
{"formula": "MgZr9In2", "space_group": "P4/mmm", "property": "orbital make-up of the electronic states", "method": {"name": "r²SCAN, with Löwdin's projections of the states", "program": "our DFT code", "known_error": "In our tests on 61 crystals, our DFT code and VASP agreed within 0.05 eV on a centre and 1 point on a share nine times in ten, but another choice of orbitals often changes a share by 10 to 60% of itself, and typically moves a centre by 0.1 eV, or by 0.3 for an early metal's d and 0.7 for a metal's p."}, "notes": ["Our DFT code projects the states on free atoms' orbitals, made orthogonal by Löwdin's method, and our own script averages over energy, so counts and shares are approximate.", "A shell's centre is the mean energy of the middle 80% of its filled states, over all its element's atoms, and its marks are the means around their 10% and 90% points. Its count includes its share of the bonds, so a formally empty shell has one too.", "Energies are from the Fermi level, and states are counted down to −17 eV. A shell may have gaps between its marks, so its centre is a mean and needn't be a level. Weight in a distant band can pull a mark far out, and the centre too.", "Densities of states are of both spins, and are converged to about 5%, except beside narrow peaks and in dips. Those at the Fermi level are averaged over about 0.1 eV, so beside a steep edge they take in its tail.", "The rest of the states lies in shells that aren't named, such as most elements' outer s, or in no orbital, as between the atoms. Most metals' empty p shells aren't projected on, so their neighbours' counts and shares take in part of that weight.", "These states are calculated without spin–orbit coupling, which would split In 5p."], "values": {"filled_shells": {"Zr 4d": {"electrons_per_atom": 3.2, "centre_eV": -1.32, "lower_mark_eV": -3.1, "upper_mark_eV": -0.3}, "In 5s": {"electrons_per_atom": 1.1, "centre_eV": -6.24, "lower_mark_eV": -7.0, "upper_mark_eV": -4.3}, "In 5p": {"electrons_per_atom": 2.5, "centre_eV": -2.28, "lower_mark_eV": -3.8, "upper_mark_eV": -0.8}}, "states_at_the_fermi_level_per_eV_per_atom": 0.92, "mean_states_per_eV_per_atom_in_ranges_from_the_fermi_level": {"−1.5 to 0 eV": 1.12, "−0.3 to 0 eV": 0.84, "0 to 0.3 eV": 0.66, "0 to 1.5 eV": 0.91}, "shares_at_the_fermi_level_percent": {"Zr 4d": 86, "In 5p": 3, "the rest": 11}, "states_at_the_fermi_level_per_eV_per_atom_of_its_element": {"Zr 4d": 1.05, "In 5s": 0.017, "In 5p": 0.19}}, "structure": {"cell": {"a": 4.472, "c": 13.409}, "sites": [["Mg", "1a", 0, 0, 0], ["Zr", "1c", 0.5, 0.5, 0], ["Zr", "2e", 0, 0.5, 0.5], ["Zr", "2h", 0.5, 0.5, 0.3344], ["Zr", "4i", 0, 0.5, 0.1674], ["In", "2g", 0, 0, 0.3329]], "relaxed_in": "r²SCAN", "starting_structure": "a calculated one from the Alexandria database"}, "ground_state": {"method": "r²SCAN", "program": "our DFT code", "energy_above_hull_meV_per_atom": 17, "magnetic_order": "none"}, "notes_on_the_results": {"notes": ["Within 1.5 eV of the Fermi level the density of states, per eV and atom and averaged over about 0.1 eV, is highest (1.63) at +0.65 eV. It stays above half of that from +0.33 to +1.03 eV. Within 1.5 eV of the Fermi level it is lowest (0.23) at the upper end of that range."]}, "run_times": {"this_property": ["Our DFT code, r²SCAN single point with density of states (12 atoms, 192 k-points, 1,125-point k-mesh for the density of states): 18 s on 16 vCPUs (AMD EPYC)."]}}